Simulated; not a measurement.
{"material": "amorphous Co₈₁Sc₁₂B₇", "nominal_atomic_percent": {"B": 7.0, "Co": 81.0, "Sc": 12.0}, "how_its_cells_were_made": "The learned potential PET-OMat-S 1.0 cooled 4 melts of about 100 atoms (starting temperature 2700 to 3100 K) at 74 to 84 K/ps, with its pressure corrected to DFT's, to 45% of their starting temperature, and then to 300 K in a few ps. VASP, in r²SCAN at one k-point, with collinear spin from a ferromagnetic start, then relaxed each glass's atoms and volume at 0 K. So fast a quench leaves more disorder than a real glass has, and the composition may really crystallise or unmix.", "cell": "Number 4 of 4. One cell's values scatter about the glass's.", "atoms_in_the_cell": {"B": 7, "Co": 81, "Sc": 12}, "structure": {"method": "A learned potential's quench, relaxed in r²SCAN by VASP.", "cubic_cell_side_angstrom": 10.569, "positions_angstrom": {"B": [[10.55, 9.91, 0.76], [5.13, 10.15, 4.27], [0.32, 9.38, 5.26], [0.88, 3.73, 7.53], [9.07, 5.51, 8.62], [9.07, 9.48, 8.58], [9.23, 3.1, 4.07]], "Co": [[6.93, 8.53, 4.08], [4.23, 0.37, 1.02], [5.99, 1.15, 5.7], [8.4, 4.03, 5.83], [2.19, 5.7, 2.58], [10.35, 0.3, 9.52], [4.87, 2.71, 1.1], [4.6, 8.01, 4.15], [2.5, 2.66, 6.61], [3.73, 0.65, 5.56], [4.91, 4.18, 9.55], [10.54, 9.87, 7.2], [9.84, 1.28, 1.03], [6.12, 7.23, 2.32], [7.2, 2.48, 7.17], [6.87, 3.77, 0.53], [7.19, 4.3, 8.68], [8.72, 0.97, 8.0], [4.86, 1.48, 3.34], [5.75, 7.07, 6.11], [6.22, 4.54, 6.27], [2.91, 3.93, 0.57], [0.31, 3.43, 5.5], [8.92, 9.8, 2.0], [7.72, 6.18, 7.12], [8.47, 2.38, 9.92], [10.03, 5.53, 6.67], [6.55, 0.19, 7.85], [9.22, 4.52, 10.46], [4.87, 2.79, 7.62], [7.12, 8.87, 0.94], [5.65, 10.2, 9.97], [9.14, 5.04, 3.91], [8.66, 7.5, 2.68], [1.83, 0.07, 0.54], [9.17, 9.42, 4.23], [0.87, 7.64, 6.38], [10.03, 6.65, 10.32], [7.09, 0.24, 3.94], [0.6, 5.74, 4.58], [4.28, 0.53, 7.9], [3.51, 7.35, 6.65], [2.46, 2.05, 4.22], [0.36, 1.75, 7.54], [1.82, 5.43, 6.76], [2.63, 6.77, 4.61], [7.6, 5.37, 2.11], [5.14, 7.93, 0.06], [2.36, 9.08, 4.89], [3.58, 1.87, 9.78], [0.53, 5.32, 8.79], [10.14, 5.79, 1.99], [7.09, 6.19, 4.44], [9.22, 7.18, 5.21], [3.42, 9.58, 9.69], [4.67, 5.54, 4.36], [9.43, 3.51, 7.97], [1.38, 5.58, 0.44], [0.51, 7.89, 3.75], [2.72, 3.89, 8.63], [9.18, 8.7, 10.43], [5.62, 6.22, 8.26], [1.44, 0.58, 5.83], [4.5, 3.07, 5.26], [8.89, 3.34, 1.9], [4.93, 8.55, 8.24], [3.29, 10.4, 3.22], [9.45, 7.5, 8.09], [7.94, 0.06, 10.01], [3.74, 3.62, 2.98], [7.18, 8.52, 8.92], [5.45, 9.57, 2.35], [4.05, 4.96, 6.85], [5.14, 9.4, 6.12], [2.65, 1.86, 1.79], [2.55, 4.38, 4.8], [8.9, 1.36, 3.15], [1.96, 0.59, 8.57], [0.35, 8.07, 1.49], [2.72, 9.44, 7.18], [6.08, 1.97, 9.52]], "Sc": [[1.03, 8.58, 9.24], [0.73, 0.14, 3.09], [2.96, 8.24, 1.79], [7.82, 9.03, 6.46], [7.34, 6.41, 10.31], [0.79, 2.79, 10.06], [4.77, 5.44, 1.45], [6.94, 1.17, 1.47], [6.7, 3.41, 3.71], [3.22, 6.39, 9.28], [9.21, 1.23, 5.6], [0.77, 3.5, 2.72]]}}, "density": {"method": "The volume that VASP's r²SCAN gave after the learned potential's quench.", "known_error": "Against 31 measured amorphous metals it was 3% high on average, and its root-mean-square error in a change was 9%.", "g_per_cm3": 7.58}}